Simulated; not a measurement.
{"formula": "Pd2Au2Zn", "space_group": "C2/m", "property": "orbital make-up of the electronic states", "method": {"name": "r²SCAN, with Löwdin's projections of the states", "program": "our DFT code", "known_error": "In our tests on 61 crystals, our DFT code and VASP agreed within 0.05 eV on a centre and 1 point on a share nine times in ten, but another choice of orbitals often changes a share by 10 to 60% of itself, and typically moves a centre by 0.1 eV, or by 0.3 for an early metal's d and 0.7 for a metal's p."}, "notes": ["Our DFT code projects the states on free atoms' orbitals, made orthogonal by Löwdin's method, and our own script averages over energy, so counts and shares are approximate.", "A shell's centre is the mean energy of the middle 80% of its filled states, over all its element's atoms, and its marks are the means around their 10% and 90% points. Its count includes its share of the bonds, so a formally empty shell has one too.", "In our tests against measurement (in arXiv:1505.05245 and arXiv:2007.11150), r²SCAN put the d states of Zn and Cd 1.6 to 3.2 eV too high.", "Energies are from the Fermi level, and states are counted down to −12 eV, or −17 for Zn 3d. A shell may have gaps between its marks, so its centre is a mean and needn't be a level. Weight in a distant band can pull a mark far out, and the centre too.", "Densities of states are of both spins, and are converged to about 5%, except beside narrow peaks and in dips. Those at the Fermi level are averaged over about 0.1 eV, so beside a steep edge they take in its tail.", "These states are calculated without spin–orbit coupling, which would split Au 5d."], "caution": "Some of these results are doubtful; see the notes after them.", "values": {"filled_shells": {"Pd 4d": {"electrons_per_atom": 9.5, "centre_eV": -2.51, "lower_mark_eV": -5.1, "upper_mark_eV": -1.0}, "Au 5d": {"electrons_per_atom": 9.7, "centre_eV": -4.49, "lower_mark_eV": -6.2, "upper_mark_eV": -2.0}, "Zn 3d": {"electrons_per_atom": 10.0, "centre_eV": -7.43, "lower_mark_eV": -7.6, "upper_mark_eV": -6.6}}, "states_at_the_fermi_level_per_eV_per_atom": 0.3, "mean_states_per_eV_per_atom_in_ranges_from_the_fermi_level": {"−1.5 to 0 eV": 0.87, "−0.3 to 0 eV": 0.35, "0 to 0.3 eV": 0.31, "0 to 1.5 eV": 0.3}, "shares_at_the_fermi_level_percent": {"Pd 4d": 37, "Au 5d": 12, "the rest": 51}, "states_at_the_fermi_level_per_eV_per_atom_of_its_element": {"Pd 4d": 0.28, "Au 5d": 0.085, "Zn 3d": 0.005}}, "structure": {"cell": {"a": 8.903, "b": 3.912, "c": 9.001, "beta": 89.54}, "sites": [["Pd", "4i", 0.0536, 0, 0.3462], ["Pd", "4i", 0.1509, 0, 0.052], ["Au", "4i", 0.3499, 0, 0.4487], ["Au", "4i", 0.4455, 0, 0.1505], ["Zn", "4i", 0.2559, 0, 0.7582]], "relaxed_in": "r²SCAN", "starting_structure": "a calculated one from the Alexandria database"}, "ground_state": {"method": "r²SCAN", "program": "our DFT code", "energy_above_hull_meV_per_atom": 61, "magnetic_order": "none"}, "notes_on_the_results": {"notes": ["Within 1.5 eV of the Fermi level the density of states, per eV and atom and averaged over about 0.1 eV, is highest (1.69) at the lower end of that range. Within 1.5 eV of the Fermi level it is lowest (0.27) at the upper end of that range.", "The rest of the states lies in shells that aren't named, such as most elements' outer s, or in no orbital, as between the atoms. At the Fermi level it is so large that the named shells are a poor description. Most metals' empty p shells aren't projected on, so their neighbours' counts and shares take in part of that weight.", "The remaining notes are on the crystal's structure and ground state.", "The crystal lies 61 meV per atom above another structure of this formula, one built by analogy with a form of Pd₂Ag₂Zn, in space group I4/mmm."]}, "run_times": {"this_property": ["Our DFT code, r²SCAN single point with density of states (10 atoms, 400 k-points, 2,592-point k-mesh for the density of states): 90 s on 16 vCPUs (Intel Xeon)."]}}